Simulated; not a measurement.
{"formula": "LaAgGa5", "space_group": "P4/mmm", "property": "optical response and colour of a metal", "method": {"name": "r²SCAN", "program": "dft", "known_error": "In our tests on 21 metals, its reflectance near 633 nm missed the measured one by 4 percentage points in the median, but by 19 to 28 in copper, TiN and AuAl₂, and in an earlier test by 38 in VN."}, "notes": ["The spectrum is that of independent particles, without local fields or spin–orbit coupling. The free electrons' damping isn't calculated, but taken as 0.1 eV. The transitions between bands are smeared by 0.1 eV, and their lifetimes, which would smooth peaks and dips, are left out.", "A reflectance is a flat surface's at normal incidence, and the colour is that of its mirror reflection in daylight. They and ε are means over polarisations. The film is free-standing and has that mean ε, and the sunlight is AM1.5G. The sphere is far smaller than the wavelength, and a value for a range is a mean over photon energy.", "r²SCAN misplaces the f levels of La, so the transitions from or to them are unreliable.", "The lowest plasmon is taken as the first energy at which ε₁ rises through zero with an ε₂ under 2, or under 5 if that zero is sharp. The strongest peak of energy loss can lie far higher. Over 8 eV ε₁ often grazes zero, so the plasmon can be many eV wide, and another zero could have counted. Its energy hasn't been tested against measurement."], "values": {"unscreened_plasma_energy_of_free_electrons_eV": 5.71, "least_unscreened_plasma_energy_over_polarisations_eV": 4.66, "polarisation_of_plasmon_and_onset": "across c", "lowest_plasmon_eV": 13.44, "interband_onset_eV": null, "reflectance_percent": {"450 nm": 65, "550 nm": 73, "633 nm": 72, "650 nm": 72}, "permittivity_at_633_nm": {"ε1": -17, "ε2": 27}, "interband_ε2": {"0.5 eV": 109, "0.75 eV": 70, "1 eV": 40, "1.25 eV": 30, "1.5 eV": 33, "2 eV": 26, "3 eV": 11, "5 eV": 6.6}, "plasmonic_quality_−ε1/ε2_at_633_nm": 0.64, "colour_CIELAB": {"L*": 88, "a*": -2, "b*": 5, "C*": 5}, "sunlight_absorbed_by_an_opaque_piece_percent": 27, "daylight_through_a_10_nm_film_percent": 17, "width_of_hyperbolic_range_eV": 0.0, "absorption_of_a_small_sphere_in_water_um2_per_um3": {"400 to 700 nm": 13, "700 to 1350 nm": 3.3}, "mean_interband_ε2_from_800_to_2500_nm": 51}, "structure": {"cell": {"a": 4.543, "c": 7.038}, "sites": [["La", "1a", 0, 0, 0], ["Ag", "1b", 0, 0, 0.5], ["Ga", "1c", 0.5, 0.5, 0], ["Ga", "4i", 0, 0.5, 0.3002]], "relaxed_in": "r²SCAN", "starting_structure": "a guess, made by putting other elements into a known structure and scaling its cell"}, "ground_state": {"method": "r²SCAN", "program": "dft", "energy_above_hull_meV_per_atom": 167, "magnetic_order": "none"}, "notes_on_the_results": {"notes": ["The free electrons' plasma energy is 5.71 eV (6.2 across c and 4.7 along c). The plasmon is given for light polarised across c, where the crystal conducts best. With the transitions between bands, the lowest plasmon lies at 13.44 eV, where that polarisation's ε₁ rises through zero and ε₂, with the free electrons' part, is 0.36.", "For light polarised across c, the ε₂ of the transitions between bands is already over 1 at 0.3 eV, the lowest energy that is looked at, so no onset is given. A clear window, in which it stays under 1 just above the plasmon, is looked for only where the plasmon lies under 5 eV.", "At 633 nm, depending on the polarisation, it reflects 73% across c and 70% along c, a contrast of 3 points.", "The absorption of a small sphere of it in water has no strong, clear peak between 0.5 and 5 eV, but rises to 83 μm² per μm³ by 5 eV. The sphere's plasmon needs ε₁ near −3.5 and a small ε₂.", "From 1.30 eV to 1.39 eV, ε₁ is negative for one polarisation and positive for another. But to count as hyperbolic it has to be larger in size than ε₂ in both, and no such range is 0.05 eV wide. Within that stretch it comes nearest at 1.36 eV, where ε is −21 + 27i across c and 0.74 + 47i along c."]}, "run_times": {"this_property": ["r²SCAN single point with independent-particle optics (7 atoms, 384 k-points, 192-point k-mesh for the optics, 103 bands, k·p interpolation between the k-points): 37 s on 4 vCPUs (AMD EPYC)."]}}